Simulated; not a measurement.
{"formula": "SeAtCl", "space_group": "P1", "property": "electric field gradients and quadrupole couplings", "method": {"name": "r²SCAN+rVV10", "program": "dft", "known_error": "In our tests on 74 crystals, 83 quadrupole couplings of various elements lay typically 10% from the measured ones, and within 25% four times in five, though small ones can be far off."}, "notes": ["The gradients are for atoms at rest. Vzz is the tensor's principal value of largest size. A coupling is the size of eQVzz/h, for the isotope's tabulated quadrupole moment Q (Stone, IAEA, INDC(NDS)-0833, 2021). A site's number counts its element's sites in the structure's order.", "Spin–orbit coupling is left out, which can move the gradients at and beside At. In our tests it moved some heavy elements' by next to nothing, and Bi's in Bi₂Se₃ by over half.", "We haven't compared a gradient at At1 and At2 with measurement, so the known error doesn't cover it.", "The remaining notes are on the crystal's structure and ground state.", "Nearly all the compounds of At from which the hull is built are copies of like elements' compounds, so a missing competing phase is likelier than usual.", "Spin–orbit coupling, left out unless a result names it, is strong in At. In our r²SCAN tests it raised four astatides' formation energies by 0.2 eV per At atom, lowered KAtF₄'s by as much, and narrowed the astatides' gaps by up to 0.9 eV."], "caution": "The crystal's structure or ground state is in some doubt; see the notes after the results.", "structure": {"cell": {"a": 5.676, "b": 6.551, "c": 6.319, "alpha": 80.19, "beta": 87.05, "gamma": 86.48}, "sites": [["Se", "1a", 0, 0, 0], ["Se", "1a", 0.1571, 0.3181, 0.0485], ["At", "1a", 0.2456, 0.5463, 0.657], ["At", "1a", 0.7624, 0.5352, 0.1557], ["Cl", "1a", 0.3745, 0.8031, 0.2674], ["Cl", "1a", 0.7145, 0.1234, 0.7833]], "relaxed_in": "r²SCAN+rVV10", "starting_structure": "a guess, made by putting other elements into another crystal's structure, with its cell estimated from like compounds, by learned potentials and a fit to DFT's volumes"}, "values": {"sites": {"Se1": {"Vzz_1e21_V_per_m2": -84.8, "asymmetry": 0.35}, "Se2": {"Vzz_1e21_V_per_m2": -24.3, "asymmetry": 0.51}, "At1": {"Vzz_1e21_V_per_m2": 337, "asymmetry": 0.05}, "At2": {"Vzz_1e21_V_per_m2": 318, "asymmetry": 0.15}, "Cl1": {"Vzz_1e21_V_per_m2": -11.5, "asymmetry": 0.12, "Vzz_axis": "at 85° to its shortest bond (to At)", "isotope": "35Cl", "quadrupole_coupling_size_MHz": 22.7, "highest_NQR_line_MHz": 11.4}, "Cl2": {"Vzz_1e21_V_per_m2": 33.2, "asymmetry": 0.13, "Vzz_axis": "towards a neighbouring Se", "isotope": "35Cl", "quadrupole_coupling_size_MHz": 65.5, "highest_NQR_line_MHz": 32.9}}}, "ground_state": {"method": "r²SCAN+rVV10", "program": "dft", "energy_above_hull_meV_per_atom": 44, "magnetic_order": "none"}, "notes_on_the_results": {"notes": ["By Löwdin's projections, Cl1's p orbital along the axis of Vzz holds 1.95 electrons, and the two across it 1.74 each on average; Cl2's p orbital along the axis of Vzz holds 1.36 electrons, and the two across it 1.95 each on average. These counts move charge from anions to cations, so they compare only between sites with like neighbours, and to about 0.03 electron. In our tests such counts followed large changes of a gradient, but not always those of about 10%.", "The remaining notes are on the crystal's structure and ground state.", "At its size, the gap in r²SCAN+rVV10 is typically 20 to 40% too narrow, by our tests, and can be under half the real one."]}, "run_times": {"this_property": ["r²SCAN+rVV10 single point with electric field gradients (6 atoms, 180 k-points): 17 s on 16 vCPUs (Intel Xeon).", "r²SCAN+rVV10 single point (6 atoms, 180 k-points): 20 s on 16 vCPUs (Intel Xeon).", "Together these used 9.9 vCPU-minutes."]}}